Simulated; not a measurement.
{"formula": "Rb4Ce3YSe8", "space_group": "R-3m", "property": "magnetic ground state among collinear orders", "method": {"name": "r²SCAN+rVV10", "program": "dft", "known_error": "On compounds of Ce, Yb and the actinides in our tests, it told rightly whether a magnet has a net moment or is an antiferromagnet in 29 of 41, and gave moments to 30 of 43 that have no magnetic order. Its competing phases and elements may have used any of our builds. Put on one zero, their energies agreed within 0.13 meV per atom in nine of ten, but about one magnetic run in fifty ended in another state."}, "notes": ["The moments are spins alone, and a site's is that within a sphere whose radius is about 0.4 of its atom's shortest bond.", "r²SCAN leaves the 4f electron of trivalent Ce at the Fermi level, which can make an insulator a metal. A partly filled 4f shell has several states in r²SCAN, and a calculation can end in one that is up to 0.1 eV per atom above the lowest.", "The moment on Ce is the spin alone, without the orbital moment, which opposes the spin and is usually larger."], "caution": "Some of these results are doubtful; see the notes after them.", "structure": {"cell": {"a": 8.687, "c": 23.664}, "sites": [["Rb", "3a", 0, 0, 0], ["Rb", "9e", 0.5, 0, 0], ["Ce", "9d", 0.5, 0, 0.5], ["Y", "3b", 0, 0, 0.5], ["Se", "6c", 0, 0, 0.2348], ["Se", "18h", 0.1625, 0.8375, 0.5669]], "relaxed_in": "r²SCAN+rVV10", "starting_structure": "a calculated one from the Alexandria database"}, "values": {"magnetic_order": "ferrimagnetic", "kind_of_order_is_decided_in_this_method": false, "net_moment_μB_per_formula_unit": 1.0, "magnetisation_T": 0.023, "site_moments_μB": {"Ce": [1.01, -1.01]}, "list_of_orders": [{"order": "spins opposed in 2/3 of the Ce–Ce pairs at 4.34 Å and 1/3 at 8.28 Å", "energy_meV_per_magnetic_atom": -0.3}, {"order": "the ground state's order (spins opposed in 2/3 of the Ce–Ce pairs at 4.34 Å and 2/3 at 8.28 Å)", "energy_meV_per_magnetic_atom": -0.2}, {"order": "spins opposed in none of the Ce–Ce pairs at 4.34 Å and all at 8.28 Å", "energy_meV_per_magnetic_atom": 0.0}, {"order": "parallel spins", "energy_meV_per_magnetic_atom": 0}]}, "ground_state": {"method": "r²SCAN+rVV10", "program": "dft", "energy_above_hull_meV_per_atom": 4}, "notes_on_the_results": {"notes": ["By their coarse meshes of k-points, the list's energies can be several meV off.", "The lowest orders that were compared lie within 1 meV per magnetic atom of each other, so in this method the crystal would order only below about 10 K, if at all, unless other pairs of spins couple more strongly.", "The magnetic order is undecided, since the lowest states are too close to rank with confidence. One of them has opposed spins and no net moment, and the values are for another. Spins are opposed in 2/3 of the Ce–Ce pairs at 4.34 Å.", "No state is clearly lower than this one, of those found from five collinear starts. The list's distances and energies, per Ce, are from rougher runs with fewer k-points, on the structure relaxed from parallel spins. With the full k-points, and relaxed only where that promised a gain, this state lies 0.2 meV per Ce below parallel spins. Relaxing this order promised next to no gain, so its structure is the one to which the parallel start relaxed. In the rougher runs, an opposed order at −0.3 meV per Ce has a gap in r²SCAN+rVV10 that is 0.06 eV wider than parallel spins'. The list leaves out the state without moments, which lies at +656.", "Beside the open 4f shell of trivalent Ce, the gap in r²SCAN+rVV10 usually opens at the 4f levels, and one of this size was typically a third of HSE06's in our tests."]}}